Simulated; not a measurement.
{"reaction": "RhCp(CO)(PMe3) → RhCp(CO) + PMe3", "what": "Loss of PMe3 from carbonyl(cyclopentadienyl)(trimethylphosphine)rhodium as a neutral molecule, in the gas", "ligands": {"Cp": "cyclopentadienyl", "CO": "carbonyl", "PMe3": "trimethylphosphine"}, "about": "Each species is calculated as one uncharged molecule in vacuum, in its lowest form found, whatever its form in a real solid, liquid or vapour. Molecules are chosen to fill series, and some have never been made.", "series": ["Loss of PMe3 from MCp(CO)(PMe3) as a neutral molecule, in the gas", "Loss of L from RhCp(CO)L as a neutral molecule, in the gas"], "method": {"program": "The DFT code, in Gaussian basis sets, with all electrons and scalar relativity (X2C).", "structures": "Shapes, conformers and spins were searched with the learned potential OrbMol-v2. The lowest few of each spin were then relaxed in PBE0-D3(BJ), which also gave the harmonic vibrations. That used x2c-TZVPPall on C and H, and the energies' basis on other atoms.", "energies": "Single points on those structures, each with a search for lower electronic states, in x2c-TZVPPall (quadruple zeta from K on) with added diffuse functions, and with no counterpoise correction. Open shells are unrestricted, and so is a singlet where that lowers it. Each species has the spin that is lowest in ωB97M-V, which is the main method. ωB97M(2) is a double hybrid. Its second-order term can fail badly for a partly filled d shell, above all in the first row.", "CCSD(T)": "On restricted Hartree–Fock orbitals, in x2c-TZVPPall, plus MP2's change on going to x2c-QZVPPall with added diffuse functions. Hf to Hg instead have cc-pwCVTZ-PP and cc-pwCVQZ-PP, with core potentials. The valence is correlated, with any shells just under it, and the rest is frozen. It isn't extrapolated to a complete basis.", "thermal_terms": "An ideal gas at 1 bar, of rigid rotors with PBE0-D3(BJ)'s unscaled harmonic vibrations. The entropy of modes under about 100 cm⁻¹ is damped by Grimme's formula. Only one conformer counts, so entropies and free energies of floppy molecules are rough. All the methods share these terms, and the spin–orbit shift.", "charges_and_bond_orders": "Intrinsic charges and spin populations come from the DFT code's own form of intrinsic atomic orbitals, and bond orders are Wiberg–Mayer indices in similar orbitals.", "spin_orbit_coupling": "Its shift is that of self-consistent two-component PBE0, in a triple-zeta basis with spin–orbit core potentials on heavy atoms. A light degenerate radical has its first-order lowering instead, and a free F, Cl or Br atom has its hydride's shift plus that lowering (an atom's from the DFT code's built-in PBE atom)."}, "check_against_measurements": "This reaction counts as unchecked, as the check had too few cases like it. On 25 measured binding enthalpies of neutral ligands (mostly CO on transition metals, and amines and ethers on group 13), ωB97M-V is off by a mean of 13 kJ/mol (12%), and misses the marks that were set beforehand.", "check_of_the_search": "Of 139 random reactions that were searched again, with 2.5 times the effort and other random starts, 0 of 263 species and 2 of 32 saddles came out over 4 kJ/mol lower. The largest fall in a barrier was 41 kJ/mol (13%). The reaction enthalpies moved by a mean of 0.1 kJ/mol (0.04%). That leaves out 1 whose repeat hadn't ended.", "doubts": ["Some of these results are doubtful; see the notes after them."], "products_less_reactants": {"enthalpy_at_298_K_kJ_per_mol": {"ωB97M-V": 241.4, "PBE0-D3(BJ)": 255.7, "r²SCAN-D4": 260.5, "ωB97M(2)": 267.9, "CCSD(T)": 260.1}, "agreement": "The 5 values agree on its sign. They span 26 kJ/mol, or 11% of ωB97M-V's.", "its_parts_kJ_per_mol": {"ωB97M-V electronic energy": 251.6, "spin–orbit shift": -0.8, "PBE0-D3(BJ) zero-point energy": -9.8, "heating to 298 K": 0.5}, "PBE0-D3(BJ)_entropy_at_298_K_J_per_mol_K": 176, "ωB97M-V_Gibbs_energy_at_1_bar_kJ_per_mol": {"298 K": 189, "500 K": 152, "700 K": 115}, "D3(BJ)_dispersion's_part_of_PBE0's_value_kJ_per_mol": 25.9}, "the_broken_bond_in_PBE0-D3(BJ)": {"ligand": "PMe3", "distances_Å": {"Rh–P": 2.219}, "bond_order": 0.69, "relaxed_force_constant_N_per_m": 219, "ligand's_intrinsic_charge_e": 0.35, "ligand's_Bader_charge_e": 0.34, "electronic_energy_to_part_the_unrelaxed_fragments_kJ_per_mol": 275, "their_relaxation_afterwards_kJ_per_mol": {"the rest": -7, "the ligand": -4}}, "ceilings_on_the_rate": {"method": "A rough ceiling, as no path was searched: the equilibrium constant, times the rate at which the two products would rejoin if every collision of hard spheres 5 Å across did so, and at most kT/h. A barrier to rejoining, a change of spin or the need to line up makes the real rate lower, perhaps by powers of ten. It's the forward rate alone, in the high-pressure limit, so a small molecule at a reactor's pressure can be far slower, and a surface far faster. The rates aren't checked against measurements, and an error of 10 kJ/mol changes one 8-fold at 300 °C. The methods share their entropies, whose error can be tenfold too, and isn't in the spread.", "200 °C": {"log10_of_the_rate_per_s": {"ωB97M-V": -7.6, "PBE0-D3(BJ)": -9.2, "r²SCAN-D4": -9.7, "ωB97M(2)": -10.5, "CCSD(T)": -9.6}, "spread_across_methods_in_powers_of_ten": 2.9, "in_ωB97M-V": {"set_by": "the products' parting", "ΔH_kJ_per_mol": 240, "log10_of_the_prefactor_of_exp(−ΔH/RT)_per_s": 18.9}}, "300 °C": {"log10_of_the_rate_per_s": {"ωB97M-V": -2.9, "PBE0-D3(BJ)": -4.2, "r²SCAN-D4": -4.7, "ωB97M(2)": -5.3, "CCSD(T)": -4.6}, "spread_across_methods_in_powers_of_ten": 2.4, "in_ωB97M-V": {"set_by": "the products' parting", "ΔH_kJ_per_mol": 238, "log10_of_the_prefactor_of_exp(−ΔH/RT)_per_s": 18.8}}, "400 °C": {"log10_of_the_rate_per_s": {"ωB97M-V": 0.3, "PBE0-D3(BJ)": -0.8, "r²SCAN-D4": -1.1, "ωB97M(2)": -1.7, "CCSD(T)": -1.1}, "spread_across_methods_in_powers_of_ten": 2.1, "in_ωB97M-V": {"set_by": "the products' parting", "ΔH_kJ_per_mol": 237, "log10_of_the_prefactor_of_exp(−ΔH/RT)_per_s": 18.7}}}, "species": [{"species": "RhCp(CO)(PMe3)", "name": "carbonyl(cyclopentadienyl)(trimethylphosphine)rhodium", "formula": "C9H14OPRh", "spin": "singlet", "spins_tried": ["singlet", "triplet"], "starts_relaxed": {"by the learned potential": 38, "by DFT, until clearly higher": 4}, "in_PBE0-D3(BJ)": {"bonds_to_the_centre": [{"ligand": "Cp", "count": 1, "binds": "by 5 of its 5 possible donor atoms", "distances_Å": {"Rh–C": [2.239, 2.28, 2.282, 2.301, 2.301]}, "sum_of_those_bonds'_orders": 0.92, "ligand's_intrinsic_charge_e": -0.49}, {"ligand": "CO", "count": 1, "distances_Å": {"Rh–C": 1.81}, "bond_order": 1.19, "relaxed_force_constant_N_per_m": 388, "ligand's_intrinsic_charge_e": -0.21}, {"ligand": "PMe3", "count": 1, "distances_Å": {"Rh–P": 2.219}, "bond_order": 0.69, "relaxed_force_constant_N_per_m": 219, "ligand's_intrinsic_charge_e": 0.35}], "angles_degrees": {"C–Rh–Cp": [141], "C–Rh–P": [87], "Cp–Rh–P": [133]}, "centre's_charge_e": {"intrinsic": 0.35, "Bader": 0.23}, "dipole_moment_D": 3.85, "highest_filled_level_eV": -5.14, "orbital_gap_eV": 4.72, "zero_point_energy_kJ_per_mol": 544.9, "entropy_at_298_K_J_per_mol_K": 503, "strongest_harmonic_infrared_bands_[cm⁻¹,km/mol]": [[793, 92], [956, 43], [969, 177], [1307, 45], [2040, 895]], "atoms_Å": "Rh 0.000 0.000 0.000; C -0.706 -0.903 1.973; C 0.485 -0.139 2.223; C 0.209 1.211 1.945; C -1.128 1.276 1.454; C -1.711 -0.023 1.538; H -0.817 -1.964 2.135; H 1.414 -0.531 2.604; H 0.893 2.038 2.044; H -1.641 2.175 1.148; H -2.724 -0.285 1.277; C -0.150 0.738 -1.646; O -0.220 1.173 -2.712; C 2.696 -1.030 -1.897; P 1.229 -1.575 -0.966; C 1.939 -2.798 0.183; C 0.389 -2.637 -2.185; H 2.382 -0.359 -2.697; H 3.235 -1.878 -2.325; H 3.355 -0.474 -1.230; H 2.587 -2.289 0.896; H 2.518 -3.551 -0.357; H 1.136 -3.288 0.734; H 1.064 -3.390 -2.596; H -0.459 -3.126 -1.706; H 0.006 -2.013 -2.993"}}, {"species": "RhCp(CO)", "name": "carbonyl(cyclopentadienyl)rhodium", "formula": "C6H5ORh", "spin": "singlet", "spins_tried": ["singlet", "triplet"], "electronic_energies_of_other_low_spins_over_this_one_kJ_per_mol": {"triplet": {"ωB97M-V": 8.7, "PBE0-D3(BJ)": 3.5, "r²SCAN-D4": 1.0, "ωB97M(2)": 16.2}}, "starts_relaxed": {"by the learned potential": 82, "by DFT, until clearly higher": 2}, "in_PBE0-D3(BJ)": {"bonds_to_the_centre": [{"ligand": "Cp", "count": 1, "binds": "by 5 of its 5 possible donor atoms", "distances_Å": {"Rh–C": [2.115, 2.259, 2.259, 2.307, 2.308]}, "sum_of_those_bonds'_orders": 1.35, "ligand's_intrinsic_charge_e": -0.33}, {"ligand": "CO", "count": 1, "distances_Å": {"Rh–C": 1.829}, "bond_order": 1.17, "relaxed_force_constant_N_per_m": 320, "ligand's_intrinsic_charge_e": -0.15}], "angles_degrees": {"C–Rh–Cp": [137]}, "centre's_charge_e": {"intrinsic": 0.49, "Bader": 0.39}, "dipole_moment_D": 2.36, "highest_filled_level_eV": -5.4, "orbital_gap_eV": 2.83, "zero_point_energy_kJ_per_mol": 239.7, "entropy_at_298_K_J_per_mol_K": 364, "strongest_harmonic_infrared_bands_[cm⁻¹,km/mol]": [[565, 19], [788, 72], [1030, 21], [1388, 12], [2065, 1076]], "atoms_Å": "Rh 0.000 0.000 0.000; C 1.709 1.435 -0.586; C 0.484 2.105 -0.661; C -0.117 2.011 0.646; C 0.835 1.415 1.550; C 1.925 1.011 0.772; H 2.392 1.267 -1.405; H 0.049 2.567 -1.531; H -1.059 2.452 0.933; H 0.705 1.276 2.610; H 2.794 0.477 1.127; C -1.739 -0.560 0.103; O -2.834 -0.896 0.172"}}, {"species": "PMe3", "name": "trimethylphosphine", "formula": "C3H9P", "smiles": "CP(C)C", "spin": "singlet"}], "notes_on_the_results": {"doubts": ["The DFT code warned of RhCp(CO) in r²SCAN-D4 (changed spin), so that method's value is less sure.", "In ωB97M-V the triplet of RhCp(CO) is only 9 kJ/mol higher, which is too little to be sure of its spin."]}, "run_times": ["search over shapes, conformers and spins, with the learned potential OrbMol-v2, 3 runs (13 to 26 atoms): 17 to 246 s each on 4 vCPUs (AMD EPYC).", "PBE0-D3(BJ) relaxations and vibrations, in the DFT code (26 atoms): 641 s on 16 vCPUs (AMD EPYC).", "single points in four functionals, with PBE0's charges and bond orders, in the DFT code (26 atoms): 290 s on 16 vCPUs (AMD EPYC).", "PBE0-D3(BJ) relaxations and vibrations, in the DFT code (13 atoms): 498 s on 8 vCPUs (AMD EPYC).", "single points in four functionals, with PBE0's charges and bond orders, in the DFT code, 2 runs (13 atoms): 153 to 234 s each on 8 vCPUs (AMD EPYC).", "PBE0-D3(BJ) relaxations and vibrations, in the DFT code (13 atoms): 23 s on 4 vCPUs (AMD EPYC).", "single points in four functionals, with PBE0's charges and bond orders, in the DFT code (13 atoms): 56 s on 4 vCPUs (AMD EPYC).", "PBE0 single points without and with spin–orbit coupling, in the DFT code (26 atoms): 43 s on 8 vCPUs (AMD EPYC).", "CCSD(T) in a triple-zeta basis, and MP2 in a quadruple-zeta one, in the DFT code (26 atoms): 57 s on one H100.", "PBE0 single points without and with spin–orbit coupling, in the DFT code, 2 runs (13 atoms): 5 to 126 s each on 4 vCPUs (AMD EPYC).", "CCSD(T) in a triple-zeta basis, and MP2 in a quadruple-zeta one, in the DFT code, 2 runs (13 atoms): 18 to 193 s each on 16 vCPUs (AMD EPYC).", "PBE0-D3(BJ) single points of the two unrelaxed fragments, in the DFT code (13 atoms): 37 s on 8 vCPUs (AMD EPYC)."]}